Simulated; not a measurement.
{"formula": "Sc2Pd2Ga", "space_group": "C2/c", "property": "relaxed structure and formation energy", "method": {"name": "r²SCAN", "program": "dft", "known_error": "On alloys and other crystals with few anions or none in our tests, it missed measured formation enthalpies by 0.05 eV per atom and volumes by 1.5% on average. Its competing phases and elements may have used any of our builds. Put on one zero, their energies agreed within 0.13 meV per atom in nine of ten, but about one magnetic run in fifty ended in another state."}, "notes": ["The hull is built from a list of measured and predicted phases of these elements, in the same method. Most of those were relaxed by a learned potential and then loosely by DFT, which in a few left the potential's cell as it was.", "In our tests the cohesive energies of 22 transition metals missed by 0.4 eV per atom on average, and a compound carries its elements' errors in proportion.", "The states at the Fermi level are averaged over about 0.1 eV.", "The formation energy is relative to hcp Sc (ferromagnetic in r²SCAN, unlike the real metal; the moments lower that metal by about 40 meV per Sc atom), fcc Pd (ferromagnetic in r²SCAN, unlike the real metal; the moments lower that metal by about 10 meV per Pd atom) and α-Ga.", "Our list of phases has no other structure of this formula, so none was compared."], "structure": {"cell": {"a": 9.257, "b": 5.744, "c": 7.077, "beta": 108.71}, "sites": [["Sc", "8f", 0.1582, 0.1186, 0.1566], ["Pd", "8f", 0.1202, 0.3753, 0.4738], ["Ga", "4e", 0, 0.7204, 0.25]], "relaxed_in": "r²SCAN", "before_relaxation": {"source": "a guess, made by putting other elements into a known structure and scaling its cell", "space_group": "C2/c", "cell": {"a": 9.372, "b": 5.33, "c": 7.532, "beta": 104.38}, "sites": [["Sc", "8f", 0.1501, 0.142, 0.15], ["Pd", "8f", 0.1289, 0.3688, 0.4999], ["Ga", "4e", 0, 0.6592, 0.25]]}}, "values": {"formation_energy_eV_per_atom": -0.848, "energy_above_hull_meV_per_atom": 50, "cohesive_energy_eV_per_atom": 4.67, "band_gap_eV": 0.0, "states_at_fermi_level_per_eV_per_atom": 0.61, "unenhanced_sommerfeld_coefficient_mJ_per_K2_per_mol_of_atoms": 1.43, "density_g_per_cm3": 6.94, "volume_Å3_per_atom": 17.82, "magnetic_order": "none", "dimensions_of_bonding": 3, "is_polar": false, "nearest_neighbours_Å": {"Pd–Ga": 2.56, "Sc–Pd": 2.76}, "neighbours": {"Sc": "6 Pd at 2.76 to 3.16 Å, 3 Ga (1 at 2.90, 1 at 2.93 and 1 at 3.07 Å) and 5 Sc at 3.34 to 3.58 Å", "Pd": "2 Ga at 2.56 and 2.60 Å, 2 Pd at 2.72 and 2.77 Å and 6 Sc at 2.76 to 3.16 Å", "Ga": "4 Pd (2 at 2.56 and 2 at 2.60 Å) and 6 Sc (2 at 2.90, 2 at 2.93 and 2 at 3.07 Å)"}, "lowest_mixture_of_other_formulas": [{"formula": "ScPdGa", "space_group": "Pnma", "share_of_atoms": 0.6, "formation_energy_eV_per_atom": -0.892, "structure_is_from": "the Materials Project"}, {"formula": "ScPd", "space_group": "Pm-3m", "share_of_atoms": 0.4, "formation_energy_eV_per_atom": -0.908, "structure_is_from": "the Materials Project"}], "energy_above_that_mixture_meV_per_atom": 50}, "notes_on_the_results": {"notes": ["DFT reaches this structure both by itself and after a learned potential has taken the relaxation's first steps. No distortion of lower symmetry was looked for, except any that an order of spins or orbitals brings, so the crystal may be unstable against one.", "No lower state came from starting with parallel or opposed spins."]}, "run_times": {"relaxation_and_ground_state": ["The learned potential PET-MAD, first guess at the structure, which DFT may not use (10 atoms): 11 s on 4 vCPUs (AMD EPYC).", "r²SCAN single point, 3 runs (10 atoms): from 13 s (192 k-points, light settings) to 18 s (64 k-points, spin-polarised) on 4 vCPUs (AMD EPYC), summing to 49 s.", "r²SCAN single point, 9 runs: from 9 s (10 atoms, 192 k-points, spin-polarised, light settings) to 19 s (20 atoms, 96 k-points, spin-polarised, light settings) on 16 vCPUs (AMD EPYC), summing to 1.9 min.", "r²SCAN relaxation, 5 runs (10 atoms): from 10 s (240 k-points, 3 steps) to 27 s (200 k-points, 11 steps) on 16 vCPUs (AMD EPYC), summing to 80 s.", "r²SCAN single point with band energies (10 atoms, 245 k-points, bands at 320 k-points): 14 s on 16 vCPUs (AMD EPYC).", "Together these used 60 vCPU-minutes."]}}